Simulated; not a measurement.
{"property": "core-level binding energies and their shifts (XPS)", "surface": "bare GaN(10-10)", "species": "Pt(MeCp)Me3 (trimethyl(methylcyclopentadienyl)platinum), after a reaction on the surface. It is split into C8H13Pt (bonded to the surface's Ga and N) and CH3 (bonded to the surface's Ga). Within the adsorbate 4 Pt–C bonds opened.", "structure_from": "r²SCAN+rVV10 in our DFT code relaxed it, after a search with a learned potential. That search was for the whole adsorbate and met this product on the way, so other products may lie lower, and the barrier to it wasn't calculated. In that functional it lies at -2.64 eV from the clean slab and the free adsorbate.", "series": ["Core levels of the products of the adsorption of Pt(MeCp)Me3 on the bare nonpolar faces of hexagonal semiconductors, changing the compound"], "slab": "The slab was cut from the bulk crystal, with 4 bilayers and a bare, relaxed back. The lowest 2 are held. Here its cell has 48 Ga, 48 N, Pt, 9 C and 16 H in all, on 0.99 nm², which makes 1.01 of the added species per nm².", "definition": "A binding energy is the energy that takes one electron out of that atom's core shell, with the other electrons relaxed and the nuclei held, as in the main line of an X-ray photoelectron spectrum (XPS). It counts from the clean face's vacuum level, with the substrate's own lines held where they are on the clean face, as spectra are aligned in practice. A measured spectrum counts from the sample's Fermi level, and so lies several eV lower, so it's the distances between the lines here, the substrate's included, that compare with one. A shift is this line less the other, so that a positive one is a higher binding energy. Its initial-state part is the change in the depth of the shell's Kohn–Sham level without a hole, and its final-state part is the rest, which is negative where the hole is better screened. Satellites, multiplets and vibrations are left out.", "method": "Plane-wave PAW DFT in VASP 6.6.1, in r²SCAN, HSE06 and PBEsol, all on that one structure, with a cutoff of 450 eV, real-space projectors, Gaussian smearing of 0.05 eV, the Γ point, and the Coulomb kernel cut off across the vacuum. The PAW files are Ga_d, N_GW, Pt, C and H. Each energy is the difference of two self-consistent total energies, with and without the hole (ΔSCF). The hole is spherical and has no spin, and the rest of the core is frozen. The runs have no spin. The electron leaves the slab. Our own classical correction turns the thin slab, with a hole in every cell, into a thick solid with one hole. It treats the hole as a charge in a layered dielectric (after Komsa and Pasquarello, Phys. Rev. Lett. 110, 095505, 2013), whose permittivity is the slab's own answer to a field in r²SCAN. With a hole the bands' fillings are held, with few or no empty bands, so VASP's warnings of too few bands and of their order are expected. The energy is minimised until a step gains under 3 meV, or for at most 16 steps (twice, if those still gain over 30), in PBEsol from the ground state's orbitals, and then in each other functional from the last one's. That aims at the state which grows out of the ground state, though where the hole pulls an empty level down, electrons can drift into it. Charges are Bader's, from critic2, and count the hole's own. They're only a rough guide to a shift, since a hole makes its atom's basin swell, and the border between two atoms of one element moves easily. So a species' gain of Bader electrons overstates what the hole draws from the slab, most of all where its atom is bonded to the surface. A bond here is a distance within about 0.4 Å of the sum of two covalent radii.", "scale": "The calculation gives only differences, so each functional is made to match one measured line of each element, which no shift depends on: Pt 4f7/2 at 71.07 eV from the Fermi level in platinum (as given by NIST Technical Note 1289), with HSE06 made to match r²SCAN on Pt(MeCp)Me3 gas instead; C 1s at 290.84 eV in CH4 gas (as given by Wang and Chong, 2025); Ga 2p3/2 at 1116.4 eV from the Fermi level in gallium (as given by the X-Ray Data Booklet), with HSE06 made to match r²SCAN on GaMe3 gas instead; N 1s at 405.52 eV in NH3 gas (as given by Jana and Herbert, 2023). ", "known_errors": "Our lab check was on OH, water and small molecules on oxides, half of them on TiO₂. r²SCAN missed 14 measured shifts between two lines of one element in one sample by 0.30 eV on average, or 11% of their mean size (HSE06 by 0.31 eV and PBEsol by 0.29 eV), and by 1.1 at most, and had the right sign in 14 of the 14 of 0.2 eV or more. It missed 4 distances between lines of unlike elements by 0.34 eV on average, or 0.16% (HSE06 by 0.26 eV and PBEsol by 0.53 eV), and by 0.5 at most. That met our own marks. It had no case like this one, with such a species on this sort of substrate, so these values' errors may be larger. A transition metal's own line in a compound is less sure: r²SCAN missed 6 measured shifts of Ti, Cr, Fe and Co between gases by 0.45 eV on average, or 18% (HSE06 by 0.30 eV). The scale of Pt and Ga is set in a metallic crystal, and carries over to other materials less well. On such scales r²SCAN's binding energies of gases were off from measurements by -0.1 to +0.1 eV for Sn, -1.2 to -0.3 eV for Ti, -1.1 to -0.3 eV for Cr, +0.3 to +0.4 eV for Fe and +0.2 to +0.9 eV for Co (at most 0.3%), and no other element was tested. A distance between such a line and another element's has that error too, and shifts between like compounds should be surer. On the molecules by which we chose the PAW files, r²SCAN's shifts differed on average from those of all-electron PySCF, whose whole core relaxes, by 0.03 eV for Pt (2%; 3 molecules; 0.05 eV in the final-state part alone), 0.05 eV for C (1%; 10 molecules; 0.03 eV in the final-state part alone), 0.04 eV for Ga (2%; 4 molecules; 0.29 eV in the final-state part alone) and 0.04 eV for N (1%; 8 molecules; 0.02 eV in the final-state part alone). In tests on a few insulators and semiconductors, a line moved by 0.03 eV on average and 0.16 at most with the holes twice as far apart, at the same coverage (21 holes, in PBEsol); by 0.03 eV on average and 0.10 at most with a thicker slab (9 holes, in PBEsol); by 0.01 eV on average and 0.08 at most with a finer k-mesh (15 holes, in PBEsol); by 0.03 eV on average and 0.13 at most with a cutoff of 600 eV and exact projectors (9 holes, in r²SCAN). Between our thin slabs of one compound, the distance of the substrate's own lines from each other varies by up to about 0.4 eV (0.7 in SrTiO₃). No shift of a surface species from a free molecule was checked against measurements, and such a one also has the error of the face's vacuum level. The lines are for this coverage, and include the field of the species in the other cells. In three PBEsol tests outside metals, a quarter of the coverage moved a line by 0.14 to 0.37 eV, or 14 to 27% of the species' change to the vacuum level. A line also depends on its structure: bonds 0.02 Å shorter moved one molecule's Hf 4f by 0.22 eV.", "substrate": {"about": "Its own lines are of a hole on one atom near the clean slab's middle, which is only 5 Å under its outermost atoms, moved by their initial-state shifts to the mean of that element's atoms there.", "binding_energy_eV": {"Ga 2p3/2": {"r²SCAN": 1121.56, "HSE06": 1121.52, "PBEsol": 1121.49}, "N 1s": {"r²SCAN": 401.79, "HSE06": 401.79, "PBEsol": 402.08}}, "electronic_permittivity_in_the_slab's_middle_in_r²SCAN": 6.0, "change_of_the_vacuum_level_from_the_clean_face's_in_r²SCAN_eV": -1.01}, "lines": [{"line": "Pt 4f7/2", "atom": "Pt1", "which_is": "Pt in C8H13Pt, bonded to 4 C, and to N and Ga of the surface", "atoms_like_it_with_itself": 1, "bond_lengths_ang": {"C": [2.07, 2.1, 2.23, 2.27], "surface N": [2.35], "surface Ga": [2.53]}, "height_over_the_clean_face's_outermost_heavy_atom_ang": 1.9, "binding_energy_eV": {"r²SCAN": 78.01, "HSE06": 77.85, "PBEsol": 77.72}, "shifts": [{"from": "free Pt(MeCp)Me3's Pt bonded to 8 C", "eV": {"r²SCAN": -0.99, "HSE06": -1.15, "PBEsol": -0.99}, "initial-state_part_in_r²SCAN_eV": 0.65, "final-state_part_in_r²SCAN_eV": -1.64}], "in_r²SCAN": {"bader_charge_without_and_with_the_hole_e": [0.22, 0.3], "species'_gain_of_bader_electrons_with_the_hole": 0.36, "correction_for_the_hole's_images_already_included_eV": 3.44}}, {"line": "C 1s", "atom": "C2", "which_is": "C in C8H13Pt, bonded to 3 C, and to N of the surface", "atoms_like_it_with_itself": 1, "bond_lengths_ang": {"C": [1.52, 1.53, 1.55], "surface N": [1.49]}, "height_over_the_clean_face's_outermost_heavy_atom_ang": 1.5, "binding_energy_eV": {"r²SCAN": 291.6, "HSE06": 291.69, "PBEsol": 291.63}, "shifts": [{"from": "free Pt(MeCp)Me3's C bonded to 3 C and Pt", "eV": {"r²SCAN": 1.06, "HSE06": 1.05, "PBEsol": 0.95}, "initial-state_part_in_r²SCAN_eV": 2.12, "final-state_part_in_r²SCAN_eV": -1.06}], "in_r²SCAN": {"bader_charge_without_and_with_the_hole_e": [0.37, -0.7], "species'_gain_of_bader_electrons_with_the_hole": 0.64, "correction_for_the_hole's_images_already_included_eV": 3.44}}, {"line": "C 1s", "atom": "C3", "which_is": "C in CH3, bonded to 3 H, and to Ga of the surface", "atoms_like_it_with_itself": 1, "bond_lengths_ang": {"H": [1.09, 1.09, 1.09], "surface Ga": [1.97]}, "height_over_the_clean_face's_outermost_heavy_atom_ang": 2.1, "binding_energy_eV": {"r²SCAN": 288.46, "HSE06": 288.42, "PBEsol": 288.54}, "shifts": [{"from": "free Pt(MeCp)Me3's C bonded to 3 H and Pt", "eV": {"r²SCAN": -0.82, "HSE06": -0.88, "PBEsol": -0.84}, "initial-state_part_in_r²SCAN_eV": 0.16, "final-state_part_in_r²SCAN_eV": -0.98}], "in_r²SCAN": {"bader_charge_without_and_with_the_hole_e": [-0.45, -1.22], "species'_gain_of_bader_electrons_with_the_hole": 0.34, "correction_for_the_hole's_images_already_included_eV": 3.5}}, {"line": "C 1s", "atom": "C4", "which_is": "C in C8H13Pt, bonded to 3 H and Pt", "atoms_like_it_with_itself": 2, "bond_lengths_ang": {"H": [1.09, 1.09, 1.09], "Pt": [2.1]}, "height_over_the_clean_face's_outermost_heavy_atom_ang": 3.1, "binding_energy_eV": {"r²SCAN": 288.89, "HSE06": 288.87, "PBEsol": 288.97}, "shifts": [{"from": "free Pt(MeCp)Me3's C bonded to 3 H and Pt", "eV": {"r²SCAN": -0.39, "HSE06": -0.42, "PBEsol": -0.42}, "initial-state_part_in_r²SCAN_eV": 0.94, "final-state_part_in_r²SCAN_eV": -1.33}], "in_r²SCAN": {"bader_charge_without_and_with_the_hole_e": [-0.14, -1.06], "species'_gain_of_bader_electrons_with_the_hole": 0.32, "range_of_the_like_atoms'_initial-state_shifts_from_this_one_eV": [0.0, 0.13], "correction_for_the_hole's_images_already_included_eV": 3.62}}, {"line": "C 1s", "atom": "C5", "which_is": "C in C8H13Pt, bonded to H, 2 C and Pt", "atoms_like_it_with_itself": 2, "bond_lengths_ang": {"H": [1.08], "C": [1.39, 1.53], "Pt": [2.27]}, "height_over_the_clean_face's_outermost_heavy_atom_ang": 2.3, "binding_energy_eV": {"r²SCAN": 289.71, "HSE06": 289.84, "PBEsol": 289.8}, "shifts": [{"from": "free Pt(MeCp)Me3's C bonded to H, 2 C and Pt (the mean of 2 such atoms, at 289.99 eV in r²SCAN)", "eV": {"r²SCAN": -0.28, "HSE06": -0.25, "PBEsol": -0.32}, "initial-state_part_in_r²SCAN_eV": 1.27, "final-state_part_in_r²SCAN_eV": -1.55}], "in_r²SCAN": {"bader_charge_without_and_with_the_hole_e": [-0.19, -1.16], "species'_gain_of_bader_electrons_with_the_hole": 0.33, "range_of_the_like_atoms'_initial-state_shifts_from_this_one_eV": [0.0, 0.29], "correction_for_the_hole's_images_already_included_eV": 3.48}}, {"line": "C 1s", "atom": "C6", "which_is": "C in C8H13Pt, bonded to H and 2 C", "atoms_like_it_with_itself": 2, "bond_lengths_ang": {"H": [1.08], "C": [1.34, 1.52]}, "height_over_the_clean_face's_outermost_heavy_atom_ang": 1.9, "binding_energy_eV": {"r²SCAN": 289.76, "HSE06": 289.87, "PBEsol": 289.81}, "shifts": [{"from": "free Pt(MeCp)Me3's C bonded to H, 2 C and Pt (the mean of 2 such atoms, at 289.99 eV in r²SCAN)", "eV": {"r²SCAN": -0.23, "HSE06": -0.21, "PBEsol": -0.31}, "initial-state_part_in_r²SCAN_eV": 1.19, "final-state_part_in_r²SCAN_eV": -1.42}], "in_r²SCAN": {"bader_charge_without_and_with_the_hole_e": [-0.27, -1.24], "species'_gain_of_bader_electrons_with_the_hole": 0.32, "range_of_the_like_atoms'_initial-state_shifts_from_this_one_eV": [0.0, 0.27], "correction_for_the_hole's_images_already_included_eV": 3.47}}, {"line": "C 1s", "atom": "C7", "which_is": "C in C8H13Pt, bonded to 3 H and C", "atoms_like_it_with_itself": 1, "bond_lengths_ang": {"H": [1.09, 1.09, 1.1], "C": [1.55]}, "height_over_the_clean_face's_outermost_heavy_atom_ang": 2.3, "binding_energy_eV": {"r²SCAN": 290.22, "HSE06": 290.25, "PBEsol": 290.17}, "shifts": [{"from": "free Pt(MeCp)Me3's C bonded to 3 H and C", "eV": {"r²SCAN": -0.59, "HSE06": -0.57, "PBEsol": -0.64}, "initial-state_part_in_r²SCAN_eV": 1.19, "final-state_part_in_r²SCAN_eV": -1.78}], "in_r²SCAN": {"bader_charge_without_and_with_the_hole_e": [-0.04, -1.1], "species'_gain_of_bader_electrons_with_the_hole": 0.26, "correction_for_the_hole's_images_already_included_eV": 3.5}}, {"line": "Ga 2p3/2", "atom": "Ga8", "which_is": "surface Ga bonded to 3 N, and to C of the species", "atoms_like_it_with_itself": 1, "bond_lengths_ang": {"N": [1.96, 2.0, 2.03], "species C": [1.97]}, "height_over_the_clean_face's_outermost_heavy_atom_ang": 0.2, "binding_energy_eV": {"r²SCAN": 1121.51, "HSE06": 1121.46, "PBEsol": 1121.43}, "shifts": [{"from": "the substrate's own line", "eV": {"r²SCAN": -0.06, "HSE06": -0.05, "PBEsol": -0.06}, "initial-state_part_in_r²SCAN_eV": -0.13, "final-state_part_in_r²SCAN_eV": 0.07}], "in_r²SCAN": {"bader_charge_without_and_with_the_hole_e": [1.51, 1.8], "correction_for_the_hole's_images_already_included_eV": 3.31}}, {"line": "N 1s", "atom": "N9", "which_is": "surface N bonded to 3 Ga, and to C of the species", "atoms_like_it_with_itself": 1, "bond_lengths_ang": {"Ga": [1.92, 2.0, 2.01], "species C": [1.49]}, "height_over_the_clean_face's_outermost_heavy_atom_ang": 0.1, "binding_energy_eV": {"r²SCAN": 403.03, "HSE06": 403.07, "PBEsol": 403.24}, "shifts": [{"from": "the substrate's own line", "eV": {"r²SCAN": 1.24, "HSE06": 1.29, "PBEsol": 1.16}, "initial-state_part_in_r²SCAN_eV": 1.0, "final-state_part_in_r²SCAN_eV": 0.24}], "in_r²SCAN": {"bader_charge_without_and_with_the_hole_e": [-1.39, -1.25], "correction_for_the_hole's_images_already_included_eV": 3.29}}, {"line": "Ga 2p3/2", "atom": "Ga10", "which_is": "surface Ga bonded to 3 N, and to Pt of the species", "atoms_like_it_with_itself": 1, "bond_lengths_ang": {"N": [1.84, 1.96, 1.96], "species Pt": [2.53]}, "height_over_the_clean_face's_outermost_heavy_atom_ang": 0.0, "binding_energy_eV": {"r²SCAN": 1121.53, "HSE06": 1121.53, "PBEsol": 1121.46}, "shifts": [{"from": "the substrate's own line", "eV": {"r²SCAN": -0.03, "HSE06": 0.02, "PBEsol": -0.03}, "initial-state_part_in_r²SCAN_eV": 0.07, "final-state_part_in_r²SCAN_eV": -0.1}], "in_r²SCAN": {"bader_charge_without_and_with_the_hole_e": [1.51, 1.76], "correction_for_the_hole's_images_already_included_eV": 3.28}}, {"line": "N 1s", "atom": "N11", "which_is": "surface N bonded to 3 Ga, and to Pt of the species", "atoms_like_it_with_itself": 1, "bond_lengths_ang": {"Ga": [1.9, 1.92, 1.96], "species Pt": [2.35]}, "height_over_the_clean_face's_outermost_heavy_atom_ang": 0.1, "binding_energy_eV": {"r²SCAN": 401.28, "HSE06": 401.29, "PBEsol": 401.63}, "shifts": [{"from": "the substrate's own line", "eV": {"r²SCAN": -0.51, "HSE06": -0.5, "PBEsol": -0.45}, "initial-state_part_in_r²SCAN_eV": -0.32, "final-state_part_in_r²SCAN_eV": -0.19}], "in_r²SCAN": {"bader_charge_without_and_with_the_hole_e": [-1.48, -1.29], "correction_for_the_hole's_images_already_included_eV": 3.31}}], "agreement_of_the_functionals": {"shifts_whose_sign_they_agree_on": 9, "shifts_whose_sign_they_disagree_on": 0, "other_shifts_within_0.1_eV_of_zero_in_one_or_more": 2, "their_mean_span": "0.07 eV, or 13% of the shifts' mean size"}, "clean_face's_top_atoms'_binding_energies_in_r²SCAN_eV": ["N bonded to 3 Ga, 0.0 Å deep: 400.98", "Ga bonded to 3 N, 0.3 Å deep: 1122.21", "Ga bonded to 4 N, 0.8 Å deep: 1121.22", "N bonded to 4 Ga, 0.9 Å deep: 402.21"], "structure": {"about": "In Å, with z along the outward normal. The atoms with lines are numbered, and the rest of the species and the slab's nearest atoms follow.", "cell_ang": [[10.845, 0.0, 0.0], [-4.937, 9.095, 0.0], [0.0, 0.0, 24.0]], "atoms": ["Pt1 0.00 0.00 0.00", "C2 3.39 0.30 -0.36", "C3 1.84 -3.82 0.17", "C4 -0.84 1.48 1.23", "C5 2.22 -0.31 0.41", "C6 3.28 1.77 0.00", "C7 4.64 -0.24 0.37", "Ga8 1.55 -3.14 -1.66", "N9 3.49 0.01 -1.82", "Ga10 -0.87 1.38 -1.93", "N11 0.62 -1.41 -1.77", "C 2.34 1.95 0.94", "C 1.71 0.66 1.27", "H 2.21 -1.37 0.62", "H 5.53 0.27 -0.02", "H 4.73 -1.33 0.23", "H 4.58 -0.06 1.45", "H 4.01 2.49 -0.33", "H 2.11 2.88 1.44", "H 1.28 0.48 2.24", "H 2.85 -3.60 0.53", "H 1.12 -3.38 0.87", "H 1.74 -4.90 0.17", "H -0.24 2.38 1.22", "H -0.91 1.09 2.25", "H -1.84 1.75 0.89", "C -1.97 -0.62 0.08", "H -2.12 -0.87 1.14", "H -2.71 0.17 -0.13", "H -2.13 -1.52 -0.51", "N -1.76 3.00 -1.89", "Ga 1.71 -0.19 -2.74", "Ga -1.00 -1.69 -2.75", "Ga 4.37 -1.65 -2.19", "N 0.88 1.54 -2.79", "N -1.92 0.01 -2.86", "N 0.57 -4.49 -2.77", "Ga 4.62 1.37 -2.78", "N 3.26 -3.02 -2.74", "N -2.09 -3.03 -1.97", "Ga 7.18 -0.01 -2.19", "N 6.27 1.55 -1.90", "N -2.26 -6.06 -2.82", "Ga 1.87 3.00 -2.09", "Ga -1.21 -4.59 -2.22", "Ga -0.71 4.34 -2.66", "Ga -3.44 2.88 -2.69", "Ga 0.53 2.14 -4.65", "Ga -2.24 0.63 -4.68", "N 2.09 -0.73 -4.58", "N 6.13 -1.49 -2.79", "N 4.86 0.77 -4.63", "N -0.68 -2.24 -4.64", "Ga -3.80 -3.23 -2.72"]}, "run_times": ["the ground state of a slab in VASP, in PBEsol and then r²SCAN and then HSE06, with its answer to a field (122 atoms): 1,683 s on 16 vCPUs (AMD EPYC).", "a core hole of a slab in VASP, in PBEsol and then r²SCAN and then HSE06, 11 runs (122 atoms): 1,067 to 1,862 s each on 16 vCPUs (AMD EPYC, Intel Xeon)."]}